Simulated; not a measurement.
{"formula": "HfTa3V8", "space_group": "P3m1", "property": "optical response and colour of a metal", "method": {"name": "r²SCAN", "program": "dft", "known_error": "In our tests on 21 metals, its reflectance near 633 nm missed the measured one by 4 percentage points in the median, but by 19 to 28 in copper, TiN and AuAl₂, and in an earlier test by 38 in VN."}, "notes": ["The spectrum is that of independent particles, without local fields or spin–orbit coupling. The free electrons' damping isn't calculated, but taken as 0.1 eV. The transitions between bands are smeared by 0.1 eV, and their lifetimes, which would smooth peaks and dips, are left out.", "A reflectance is a flat surface's at normal incidence, and the colour is that of its mirror reflection in daylight. They and ε are means over polarisations. The film is free-standing and has that mean ε, and the sunlight is AM1.5G. The sphere is far smaller than the wavelength, and a value for a range is a mean over photon energy. The dip is the lowest clear local minimum from 390 to 750 nm, and its place is only rough.", "The lowest plasmon is taken as the first energy at which ε₁ rises through zero with an ε₂ under 2, or under 5 if that zero is sharp. The strongest peak of energy loss can lie far higher. Over 8 eV ε₁ often grazes zero, so the plasmon can be many eV wide, and another zero could have counted. Its energy hasn't been tested against measurement."], "values": {"unscreened_plasma_energy_of_free_electrons_eV": 2.51, "least_unscreened_plasma_energy_over_polarisations_eV": 2.39, "polarisation_of_plasmon_and_onset": "none, as they are those of the mean ε", "lowest_plasmon_eV": 9.75, "interband_onset_eV": null, "reflectance_percent": {"450 nm": 63, "550 nm": 63, "633 nm": 62, "650 nm": 62}, "permittivity_at_633_nm": {"ε1": 3.4, "ε2": 37}, "dip_in_reflectance": {"wavelength_nm": 700, "reflectance_percent": 61}, "interband_ε2": {"0.5 eV": 81, "0.75 eV": 58, "1 eV": 49, "1.25 eV": 40, "1.5 eV": 38, "2 eV": 37, "3 eV": 20, "5 eV": 12}, "colour_CIELAB": {"L*": 83, "a*": -1, "b*": 0, "C*": 1}, "sunlight_absorbed_by_an_opaque_piece_percent": 37, "daylight_through_a_10_nm_film_percent": 11, "width_of_hyperbolic_range_eV": 0.0, "absorption_of_a_small_sphere_in_water_um2_per_um3": {"400 to 700 nm": 9.4, "700 to 1350 nm": 3.4}, "mean_interband_ε2_from_800_to_2500_nm": 51}, "structure": {"cell": {"a": 5.087, "c": 8.129}, "sites": [["Hf", "1a", 0, 0, 0], ["Ta", "1a", 0, 0, 0.3787], ["Ta", "1b", "1/3", "2/3", 0.4998], ["Ta", "1b", "1/3", "2/3", 0.8712], ["V", "1c", "2/3", "1/3", 0.4378], ["V", "1c", "2/3", "1/3", 0.9368], ["V", "3d", 0.4964, 0.5036, 0.1907], ["V", "3d", 0.8363, 0.1637, 0.6833]], "relaxed_in": "r²SCAN", "starting_structure": "a calculated one from the Open Quantum Materials Database"}, "ground_state": {"method": "r²SCAN", "program": "dft", "energy_above_hull_meV_per_atom": 16, "magnetic_order": "none"}, "notes_on_the_results": {"notes": ["The free electrons' plasma energy is 2.51 eV (2.6 across c and 2.4 along c). The mean ε₁ first rises through zero at 0.70 eV, but with an ε₂ of 63 that is too damped to count as a plasmon. The lowest zero that is sharp, or has little loss, is the plasmon at 9.75 eV.", "The mean ε₂ of the transitions between bands is already over 1 at 0.3 eV, the lowest energy that is looked at, so no onset is given. A clear window, in which it stays under 1 just above the plasmon, is looked for only where the plasmon lies under 5 eV.", "The absorption of a small sphere of it in water has no strong, clear peak between 0.5 and 5 eV, but rises to 42 μm² per μm³ by 5 eV. The sphere's plasmon needs ε₁ near −3.5 and a small ε₂.", "From 0.41 eV to 0.74 eV, ε₁ is negative for one polarisation and positive for another, and that is the widest of several such stretches. But to count as hyperbolic it has to be larger in size than ε₂ in both, and no such range is 0.05 eV wide. Within that stretch it comes nearest at 0.56 eV, where ε is −23 + 73i across c and 22 + 83i along c."]}, "run_times": {"this_property": ["r²SCAN single point with independent-particle optics (12 atoms, 450 k-points, 202 bands, k·p interpolation between the k-points): 3.5 min on 4 vCPUs (AMD EPYC)."]}}